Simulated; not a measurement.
{"formula": "Ta3SiN4", "space_group": "Pm-3m", "property": "vacancy", "of": {"defect": "Si vacancy", "charge": 0}, "method": {"name": "r²SCAN supercell, relaxed in a fixed cell", "program": "dft", "known_error": "In 25 pure metals the vacancy's energy was 0.3 eV from the measured one on average and up to 1.1 eV off; no alloy or metallic compound was checked, and of magnetic compounds only two oxides, whose O vacancies were 0.3 and 0.9 eV too high."}, "notes": ["The values leave out spin–orbit coupling."], "values": {"formation_energy_with_its_atom_put_in_its_element_eV": null, "element_as": null, "change_of_net_moment_muB": null}, "structure": {"cell": {"a": 4.391}, "sites": [["Ta", "3c", 0, 0.5, 0.5], ["Si", "1a", 0, 0, 0], ["N", "1b", 0.5, 0.5, 0.5], ["N", "3d", 0.5, 0, 0]], "relaxed_in": "r²SCAN", "starting_structure": "an ordered model of a disordered alloy, made by putting other elements into a structure from the Materials Project or the Crystallography Open Database and relaxing it with the learned potential PET-OMat"}, "ground_state": {"method": "r²SCAN", "program": "dft", "energy_above_hull_meV_per_atom": 782, "magnetic_order": "none"}, "notes_on_the_results": {"notes": ["Its energy isn't settled. The crystal itself has a lower form, into which the defect lets it relax. With the atom put back, the supercell of 72 atoms relaxes to 320 meV per atom under the crystal, or 23.03 eV in all. There N has moved furthest, by 0.55 Å, and to within 0.1 Å the space group is R-3. In a supercell of 72 atoms that repeats every 9.8 Å, the calculation gave −3.60 eV for the vacancy, against Si (space group Fd-3m). The vacancy is set against the supercell relaxed without it, which lies 23.03 eV under the undistorted crystal. A lone vacancy's energy in this crystal may be very different, so nothing here counts as a value. A learned potential (PET-OMat) finds the crystal itself ready to distort, as DFT does, so DFT started from the undistorted crystal. Other minima weren't looked for, and one may be lower."]}, "run_times": {"this_property": ["The learned potential PET-OMat, relaxations of a supercell with a vacancy (71 atoms, 1 defect position): 24 s on 16 vCPUs (Intel Xeon).", "r²SCAN relaxation in a fixed cell, 2 runs (3×3×3 k-mesh): 40 s (71 atoms, 13 steps) and 41 s (72 atoms, 12 steps) on 16 vCPUs (AMD EPYC).", "r²SCAN single point, 5 runs: from 25 s (71 atoms, 3×3×3 k-mesh, spin-polarised) to 77 s (72 atoms, 6×6×6 k-mesh) on 16 vCPUs (AMD EPYC), summing to 3.5 min.", "r²SCAN single point (8 atoms, 243 k-points): 15 s on 4 vCPUs (AMD EPYC).", "Together these used 85 vCPU-minutes.", "Its runs, timed or not, include those on the perfect crystal, but not any shared ones behind its element's energy."]}}